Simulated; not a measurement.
{"formula": "Rb3TbAc2Se6", "space_group": "C2/m", "property": "effective masses", "method": {"name": "r²SCAN+rVV10 without spin–orbit coupling or phonons, as the bare bands' conductivity masses, averaged over each edge's carriers at 300 K", "program": "Our DFT code and BoltzTraP2 26.3.1", "known_error": "We have no test with 4f electrons in the core, and in our tests against HSE06 with spin–orbit coupling, r²SCAN's mean masses were 8% off for the electrons of 12 semiconductors and 13% off for the holes of nine, which were mostly too light."}, "notes": ["A carrier's mass is the harmonic mean over directions.", "The distance to the next band is the least at one k-point, among the states within 0.1 eV of the edge.", "Spin–orbit coupling on its heavy atoms can change the masses markedly.", "Real 4f levels, which are left out, can lie within the gap, and then take the place of a band edge.", "Coordinates of k are in the reciprocal axes of the conventional cell.", "The remaining notes are on the crystal's structure and ground state.", "Tb is calculated as trivalent, with its 4f electrons held in the core, so their moment and levels are left out. Its PAW file is pslibrary's, regenerated with an added f projector that was set by agreement with VASP.", "The gap in r²SCAN+rVV10 is usually too narrow, but the 4f levels that are left out, above all Pr's and Tb's, can really lie inside a wide gap, and make the real one narrower still.", "With spin–orbit coupling a gap in r²SCAN+rVV10 is usually too narrow, so it needn't be nearer the real one than the gap without.", "The ground state's values with spin–orbit coupling are our DFT code's without it, plus the changes that VASP finds in r²SCAN, since our DFT code can't add it with our PAW files that hold 4f electrons in the core."], "caution": "The crystal's structure or ground state is in some doubt; see the notes after the results.", "structure": {"cell": {"a": 7.722, "b": 13.374, "c": 8.321, "beta": 108.06}, "sites": [["Rb", "2a", 0, 0, 0], ["Rb", "4g", 0, 0.331, 0], ["Tb", "2d", 0, 0.5, 0.5], ["Ac", "4h", 0, 0.1663, 0.5], ["Se", "4i", 0.2545, 0, 0.7065], ["Se", "8j", 0.226, 0.3425, 0.7059]], "relaxed_in": "r²SCAN+rVV10", "starting_structure": "a calculated one from the Alexandria database"}, "values": {"electron_mass_mₑ": 0.56, "electron_masses_by_direction_mₑ": {"along b": 0.5, "normal to the bc plane": 0.54, "along c": 0.67}, "electron_density_of_states_mass_mₑ": 1.1, "effective_density_of_conduction_states_at_300_K_per_cm3": 3.1e+19, "conduction_bottom_at": "zone-boundary point k = (0, 1, 0)", "distance_to_the_next_conduction_band_eV": 0.31, "hole_mass_mₑ": 1.2, "hole_masses_by_direction_mₑ": {"along a": 0.87, "along b": 0.88, "normal to the ab plane": 3.4}, "hole_density_of_states_mass_mₑ": 2.0, "effective_density_of_valence_states_at_300_K_per_cm3": 7.2e+19, "valence_top_at": "Γ", "distance_to_the_next_valence_band_eV": 0.0}, "ground_state": {"method": "r²SCAN+rVV10", "program": "our DFT code", "energy_above_hull_meV_per_atom": 13, "magnetic_order_without_4f_moments": "none"}, "notes_on_the_results": {"notes": ["Two bands meet at the valence top, to within 5 meV.", "The remaining notes are on the crystal's structure and ground state.", "The ground state's band edges weren't searched for again with spin–orbit coupling, so its gap with that may be too wide."]}, "run_times": {"this_property": ["Our DFT code, r²SCAN+rVV10 single point with band energies, 6 runs (12 atoms, 3×3×3 k-mesh): from 31 s (bands at 116 k-points) to 1.8 min (bands at 282 k-points) on 16 vCPUs (Intel Xeon), summing to 7.1 min.", "BoltzTraP2, band interpolation and Boltzmann transport (12 atoms, 9 bands, 666 irreducible k-points): 26 s on 4 vCPUs (Intel Xeon).", "Together these used 1.9 vCPU-hours."]}}